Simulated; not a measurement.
{"formula": "LaRh2GaSi", "space_group": "I4mm", "property": "electric field gradients and quadrupole couplings", "method": {"name": "r²SCAN", "program": "dft", "known_error": "In our tests on 74 crystals, 83 quadrupole couplings of various elements lay typically 10% from the measured ones, and within 25% four times in five, though small ones can be far off."}, "notes": ["The gradients are for atoms at rest. Vzz is the tensor's principal value of largest size. A coupling is the size of eQVzz/h, for the isotope's tabulated quadrupole moment Q (Stone, IAEA, INDC(NDS)-0833, 2021)."], "caution": "Some of these results are doubtful; see the notes after them.", "structure": {"cell": {"a": 4.197, "c": 10.369}, "sites": [["La", "2a", 0, 0, 0], ["Rh", "4b", 0, 0.5, 0.2416], ["Ga", "2a", 0, 0, 0.3718], ["Si", "2a", 0, 0, 0.6354]], "relaxed_in": "r²SCAN", "starting_structure": "a calculated one from the Open Quantum Materials Database"}, "values": {"sites": {"La": {"Vzz_1e21_V_per_m2": -12.1, "asymmetry": 0.0, "isotope": "139La", "quadrupole_coupling_size_MHz": 60.1, "highest_NQR_line_MHz": 12.9}, "Rh": {"Vzz_1e21_V_per_m2": 0.5, "asymmetry": 0.05}, "Ga": {"Vzz_1e21_V_per_m2": 1.39, "asymmetry": 0.0, "Vzz_axis": "along c (towards a neighbouring Si)", "isotope": "69Ga", "quadrupole_coupling_size_MHz": 5.76, "highest_NQR_line_MHz": 2.88}, "Si": {"Vzz_1e21_V_per_m2": 2.17, "asymmetry": 0.0}}}, "ground_state": {"method": "r²SCAN", "program": "dft", "energy_above_hull_meV_per_atom": 0, "magnetic_order": "none"}, "notes_on_the_results": {"notes": ["By Löwdin's projections, Ga's p orbital along the axis of Vzz holds 0.77 electrons, and the two across it 0.78 each on average. These counts move charge from anions to cations, so they compare only between sites with like neighbours, and to about 0.03 electron. In our tests an imbalance of under 0.2 electron followed the gradient poorly.", "At La, Rh and Si, a coarser mesh of k-points may change the gradient by up to a quarter, or by 0.04 × 10²¹ V/m² where it is small.", "The remaining notes are on the crystal's structure and ground state.", "Learned potentials relaxed some other structures of this formula and put them higher, and DFT didn't calculate them, so one may still be lower."]}, "run_times": {"this_property": ["r²SCAN single point with electric field gradients, 2 runs (5 atoms): 27 s (2,025 k-points) and 45 s (4,608 k-points) on 4 vCPUs.", "r²SCAN single point (5 atoms, 972 k-points): 19 s on 4 vCPUs (AMD EPYC).", "Together these used 6.1 vCPU-minutes."]}}